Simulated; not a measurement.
{"formula": "La2Ru2CP2", "space_group": "C2/m", "property": "plasma frequency and Fermi velocity", "method": {"name": "r²SCAN", "program": "The DFT code and BoltzTraP2 26.3.1", "known_error": "In our tests on 28 metals, its plasma frequencies missed the measured ones by 13% in the median and were mostly too high, most of all in the magnets Fe and FeSn, at 1.7 and 2.6 times the measured."}, "notes": ["BoltzTraP2 interpolated the bands from 448 irreducible k-points. The sums over the Fermi surface are at 300 K, without spin–orbit coupling. The plasma frequency is Drude's, unscreened. All electrons are taken to have one mean free path λ, which isn't calculated. Correlations that make electrons heavier are left out."], "structure": {"cell": {"a": 11.181, "b": 4.024, "c": 6.993, "beta": 125}, "sites": [["La", "4i", 0.436, 0, 0.6831], ["Ru", "4i", 0.1923, 0, 0.0755], ["C", "2a", 0, 0, 0], ["P", "4i", 0.1906, 0, 0.7349]], "relaxed_in": "r²SCAN", "starting_structure": "a calculated one from the Alexandria database"}, "values": {"plasma_frequency_eV": 3.13, "rms_fermi_velocity_1e5_m_per_s": 3.67, "resistivity_times_mean_free_path_1e-16_ohm_m2": 19.6, "lowest_plasma_frequency_eV": 2.41, "highest_plasma_frequency_eV": 3.6, "resistivity_times_mean_free_path_along_best_axis_1e-16_ohm_m2": 15.1, "resistivity_times_mean_free_path_along_worst_axis_1e-16_ohm_m2": 29.8}, "ground_state": {"method": "r²SCAN", "program": "dft", "energy_above_hull_meV_per_atom": 19, "magnetic_order": "none"}, "notes_on_the_results": {"notes": ["The plasma frequency is 3.60 eV along b, 3.27 at 16° from the normal to the bc plane and 2.41 at 16° from c, with a root mean square of 3.13. On their own k-mesh, these sums have 0.51 states per eV and atom at the Fermi level.", "The resistivity times λ is 15.1 × 10⁻¹⁶ Ω m² along b, 18.8 at 14° from a and 29.8 at 14° from the normal to the ab plane, with a harmonic mean of 19.6."]}, "run_times": {"this_property": ["r²SCAN single point with band energies, 3 runs (7 atoms, 360 k-points): from 10 s (bands at 164 k-points) to 13 s (bands at 320 k-points) on 16 vCPUs (AMD EPYC), summing to 36 s.", "BoltzTraP2, band interpolation and Boltzmann transport, 2 runs (7 atoms): 3 s (5 bands, 164 irreducible k-points) and 3 s (4 bands, 448 irreducible k-points) on 4 vCPUs (AMD EPYC).", "Together these used 10 vCPU-minutes."]}}